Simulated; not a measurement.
{"reaction": "[Hg(H₂O)₆]²⁺ + C₂H₃N₃ ⇌ [Hg(C₂H₃N₃)(H₂O)₅]²⁺ + H₂O", "what": "Binding of C₂H₃N₃, to give Hg(II) with 1 × 1,2,4-triazole, at a net charge of +2", "ligand": {"name": "1,2,4-triazole", "as_a_neutral_molecule": "C₂H₃N₃", "SMILES_without_its_movable_protons,_and_with_its_donors_numbered": "c1[n:3]c[n-:1][n:2]1"}, "about": "An equilibrium in water at 25 °C and infinite dilution, of the sort that decides what wet etches, cleans and polishes dissolve and keep in solution. A complex here has one central atom, and is given in its lowest form found, with whatever number of bound waters that has. Ions and ligands are crossed to fill series, so many of these species would really precipitate, polymerise or react further, or form too slowly to be seen, and none of that is considered.", "series": ["Binding of C₂H₃N₃, to give M(II) with 1 × 1,2,4-triazole, at a net charge of +2", "Binding of L, with a charge of 0, to give Hg(II) with 1 × L, at a net charge of +2", "Binding of C₂H₃N₃, to give Hg(II) with n × 1,2,4-triazole, at a net charge of +2"], "method": {"solvent": "There are two models of the water, both inside a continuum. The fuller one gives each solute 12 explicit outer waters, beyond any that are bound to its centre. The other has no outer waters. The continuum has no hydrogen bonds, and hydrates small or highly charged ions too weakly, so without outer waters a reaction that neutralises charge is often too favourable by many powers of ten.", "structures": "The learned potential OrbMol-v2, with a cheap continuum and corrections from DFT, searched the number of bound waters, the donors, the protons' places, the shape and the conformation. The lowest forms were then relaxed in B3LYP-D4 by PySCF, in C-PCM water with SMD's radii, with def2-SVP on H to F, def2-TZVP on heavier atoms (less the main groups' f functions), and diffuse functions on N, chalcogens and halogens. They were ranked by their free energy in ωB97M-V, the main method, less 8 kJ/mol for each bound water, which is our estimate of its gain from outer waters. The lowest was given outer waters, as were any close second and any likely form with one or two more bound waters, which may last only among outer ones. The lowest of those was then taken, by that method and the potential's vibrations, or by DFT's own where those were in doubt. It's used in every method. The model with no outer waters uses the form from which that cluster was begun, which needn't be its own lowest. Except under its clusters, a species is described below as it is with no outer waters.", "outer_waters": "The learned potential searched about 250 arrangements of the outer waters on that form, and B3LYP-D4 relaxed the whole of the likeliest cluster in which the solute keeps its protons and ligands. Its vibrations are from one-sided differences of DFT's forces, less the potential's estimate of their anharmonic error. A solute X has the chemical potential of X(H₂O)₁₂, less that of (H₂O)₁₂ at a twelfth of the liquid's concentration. One minimum so stands for the liquid's many arrangements. Bound waters may come off as it relaxes, which leaves more than 12 outer ones, and those further ones are subtracted at water's own chemical potential. The solute's conformation isn't searched again among the waters, so it may keep an inner hydrogen bond that they would really open. A free ligand, or an ion with only water's ligands, usually has the mean of two or three independent searches. Any CCSD(T) value with outer waters is ωB97M-V's, plus what CCSD(T) changes in the reaction without them, in which each proton is for this counted as H₃O⁺ less H₂O. There is none if a species has another form among the waters.", "free_energies": "All methods share the terms for nuclear motion: a rigid rotor with B3LYP-D4's unscaled harmonic vibrations, from differences of its forces, with Grimme's free-rotor entropy for modes under about 100 cm⁻¹. Small imaginary wavenumbers, which waters' nearly free turns often give, count as real. The terms include the spin's multiplicity and the symmetry number, which for a complex and its clusters is that of its donors on the nearest ideal polyhedron, halved if it's chiral and its ligand isn't. A linear complex has the whole molecule's, if that is larger. Other forms, conformers and orbital degeneracy aren't counted. Solutes are at 1 mol/L, and water is the pure liquid.", "energies": "Final energies are single points by PySCF, in the def2-TZVPD basis with density fitting, in SMD's continuum of water at 25 °C, with SMD18's radii for Br and I and at least 2 Å for each metal. Elements past Kr have def2's scalar-relativistic core potentials, and there is no other relativity, no spin–orbit coupling and no counterpoise correction. The second continuum is C-PCM, with 1.2 times the van der Waals radii (1.32 Å for H, and at least 2.4 Å for metals) and no surface tensions. The values in a vacuum are on the same structures. There most ions with two or more negative charges don't bind their last electrons, which only the basis holds in. CCSD(T) is a composite estimate of its basis limit in a vacuum, with ωB97M-V's solvation energy added: Hartree–Fock in quadruple zeta, MP2's correlation extrapolated from triple and quadruple zeta (both by PySCF), and Psi4's DLPNO-CCSD(T) less its local MP2 in triple zeta, with its normal cut-offs, but for a tight one on pairs and looser ones on triples. The bases are jun-cc-pV(n+d)Z for H, B to F and Al to Cl, cc-pwCVnZ for the d block, and aug-cc-pwCVnZ less its highest diffuse shell for the heavier p block, with core potentials from Cu on. The d block's outer cores and the heavier p block's d shells are correlated, and other cores are frozen. On 14 small reactions of ours, the local approximation was 0.014 eV (0.6% of their mean size) from canonical CCSD(T) on average, and at most 0.04 eV (3%), and bound every complex a little too weakly. ωB97M-V was repeated in def2-QZVPPD, as a check of the basis. Psi4 repeated ωB97M-V as a second code, with PCMSolver's IEF-PCM on the same spheres, in the median of five tilings. It began from PySCF's orbitals in a small basis, and took from PySCF SMD's surface tensions and any core potentials' integrals.", "water": "With outer waters, a water molecule's chemical potential is the step from (H₂O)₁₂ to (H₂O)₁₃, by the means of about 16 searches of each. Without them, it's that of one molecule in the continuum, at 55.34 mol/L.", "properties": "Charges, spins and Wiberg's bond orders are of ωB97M-V's orbitals in SMD, in intrinsic atomic orbitals that are built on the free atoms' Hartree–Fock orbitals. The frontier levels are that calculation's too, where the lowest empty one is often a diffuse state, and the dipole is about the centre of mass.", "tests": "Of 464 species that were searched again with twice the starts, 13 came out over 14 kJ/mol lower with outer waters, which is 2.5 powers of ten in a constant, and 13 as much higher. The largest fall was 25 kJ/mol. Of 925 searches of outer waters on ions that had several, 1 ended over 25 kJ/mol above their middle one, or the lower of two. Such a stray is left out, but wouldn't be noticed in a complex with a ligand, which nearly always has only one. In 189 reactions with no outer waters, ωB97M-V/def2-QZVPPD was 2.9 kJ/mol from the main method on average (4.2% of their free energies' mean size). In 189 reactions with no outer waters, ωB97M-V by Psi4 was 0.9 kJ/mol from the main method on average (1.3% of their free energies' mean size).", "runs": "The runs below include those on rival forms, whose warnings needn't apply to the forms that are used."}, "results": [{"model": "with 12 outer waters", "equation": "[Hg(H₂O)₆]²⁺ + C₂H₃N₃ ⇌ [Hg(C₂H₃N₃)(H₂O)₅]²⁺ + H₂O", "known_error": "Against 553 binding constants that were measured, or follow from measured constants, ωB97M-V's values with 12 outer waters were 2.5 powers of ten off on average (50% of their mean size), with a mean error of +1.8. The other methods' average misses were: PBE0-D3(BJ) 3.3, r²SCAN-D4 2.9, CCSD(T) 2.5 (on 131). Between like-charged cases that differ only in the ion or the ligand, the 2741 changes were off by 67% of their measured mean size, and 92% of the 1754 of a power of ten or more had the right sign. Within one oxidation state, the 2708 changes were off by 67% of their measured mean size, and 92% of the 1736 of a power of ten or more had the right sign. The check of ωB97M-V, whose marks were 2 powers of ten, 50% and 85%, was missed. For the 270 with a ligand that we class, like this one, as binding by one donor, the mean error was +0.3, with a standard deviation of 1.9. For the 78 with this case's charges, the mean error was +2.4, with a standard deviation of 1.8. For the 16 with this ion, the mean error was +0.4, with a standard deviation of 3.3. Too few have this ligand to give an error for those.", "scatter": "Independent searches of one solute's outer waters scatter by about 6 kJ/mol, which here is a standard deviation of about 1.4 in the value.", "log₁₀ K of binding": {"ωB97M-V": 4.5, "PBE0-D3(BJ)": 5.4, "r²SCAN-D4": 4.6, "CCSD(T)": 5.7}, "agreement": "The 4 methods agree in sign, and span 1.2, or 27% of ωB97M-V's value. They share the structures and the model of the water, whose errors aren't in that spread."}, {"model": "with no outer waters", "equation": "[Hg(H₂O)₆]²⁺ + C₂H₃N₃ ⇌ [Hg(C₂H₃N₃)(H₂O)₅]²⁺ + H₂O", "known_error": "Against 553 binding constants that were measured, or follow from measured constants, ωB97M-V's values with no outer waters were 9.3 powers of ten off on average (185% of their mean size), with a mean error of +9.3. The other methods' average misses were: PBE0-D3(BJ) 10.0, r²SCAN-D4 10.1, LC-ωPBE-D3(BJ) 10.4, CCSD(T) 9.1 (on 188). Between like-charged cases that differ only in the ion or the ligand, the 2741 changes were off by 121% of their measured mean size, and 93% of the 1754 of a power of ten or more had the right sign. Within one oxidation state, the 2708 changes were off by 120% of their measured mean size, and 93% of the 1736 of a power of ten or more had the right sign. The check of ωB97M-V, whose marks were 2 powers of ten, 50% and 85%, was missed. For the 270 with a ligand that we class, like this one, as binding by one donor, the mean error was +6.9, with a standard deviation of 5.1. For the 78 with this case's charges, the mean error was +4.3, with a standard deviation of 3.5. For the 16 with this ion, the mean error was +5.6, with a standard deviation of 5.1. Too few have this ligand to give an error for those.", "log₁₀ K of binding": {"ωB97M-V": 3.1, "PBE0-D3(BJ)": 4.0, "r²SCAN-D4": 3.1, "LC-ωPBE-D3(BJ)": 4.5, "CCSD(T)": 4.3}, "agreement": "The 5 methods agree in sign, and span 1.4, or 45% of ωB97M-V's value. They share the structures and the model of the water, whose errors aren't in that spread.", "in_another_continuum": {"ωB97M-V in C-PCM": 5.6}, "repeats": {"ωB97M-V": 3.13, "ωB97M-V/def2-QZVPPD": 3.04, "ωB97M-V by Psi4": 3.12}}], "free_energy's_parts_kJ_per_mol": {"ωB97M-V energy in a vacuum": -147.9, "ωB97M-V SMD solvation": 114.2, "B3LYP-D4 nuclear motion, with spin and symmetry": 15.8, "total with no outer waters": -17.9, "ωB97M-V change to the model with outer waters": -8.0, "total with 12 outer waters": -25.8}, "species": [{"species": "[Hg(H₂O)₆]²⁺", "spin": "singlet", "coordination_number": 6, "shape": "octahedral", "bonds_to_the_centre": [{"donor": "H₂O", "B3LYP-D4_lengths_Å": [2.402, 2.407, 2.409, 2.412, 2.415, 2.415], "ωB97M-V_bond_orders": [0.13, 0.12, 0.12, 0.12, 0.12, 0.12]}], "ωB97M-V_charges_e": {"Hg": 1.53, "H₂O, on average": 0.08}, "most_positive_proton": {"on": "O", "ωB97M-V_charge_e": 0.434, "B3LYP-D4_bond_length_Å": 0.972}, "ωB97M-V_levels_eV": {"highest filled": -11.367, "lowest empty": -0.404}, "ωB97M-V_dipole_D": 6.81, "ωB97M-V_SMD_solvation_energy_kJ_per_mol": -915.9, "CCSD_T1_diagnostic": 0.012, "B3LYP-D4_zero_point_energy_kJ_per_mol": 376.8, "B3LYP-D4_symmetric_stretch_of_the_bonds_to_the_centre_cm⁻¹": 297, "symmetry_number": 24, "searched": {"relaxations by the learned potential": 264, "constitutions ranked by DFT": 12, "forms that DFT began to relax": 9}, "other_forms": [{"form": "[Hg(H₂O)₇]²⁺", "spin": "singlet", "shape": "capped octahedral", "donors": {"H₂O": 7}, "free_energy_above_it_with_no_outer_waters_kJ_per_mol": {"ωB97M-V": 3.3, "PBE0-D3(BJ)": 9.0, "r²SCAN-D4": 0.2, "LC-ωPBE-D3(BJ)": 9.9}}, {"form": "[Hg(H₂O)₅]²⁺", "spin": "singlet", "shape": "trigonal bipyramidal", "donors": {"H₂O": 5}, "free_energy_above_it_with_no_outer_waters_kJ_per_mol": {"ωB97M-V": 6.7, "PBE0-D3(BJ)": 5.3, "r²SCAN-D4": 10.8, "LC-ωPBE-D3(BJ)": 2.3}}], "forms_compared_with_outer_waters": {"about": "Each is from its own search, and as DFT left it. Their free energies are by ωB97M-V and the learned potential's vibrations, and are unsure by about 10 kJ/mol. ", "forms": [{"form": "[Hg(H₂O)₆]²⁺", "spin": "singlet", "shape": "octahedral", "donors": {"H₂O": 6}, "free_energy_kJ_per_mol": 0}, {"form": "[Hg(H₂O)₇]²⁺", "spin": "singlet", "shape": "capped octahedral", "donors": {"H₂O": 7}, "free_energy_kJ_per_mol": 2}]}, "its_clusters_with_outer_waters": [{"hydrogen_bonds_given_to_the_outer_waters": 11, "hydrogen_bonds_taken_from_them": 4, "ωB97M-V_charge_on_them_e": 0.54, "B3LYP-D4_bonds_to_the_centre_Å": {"H₂O": [2.386, 2.406, 2.412, 2.422, 2.432, 2.455]}, "ωB97M-V_chemical_potential_less_that_with_no_outer_waters_kJ_per_mol": -19.4}, {"hydrogen_bonds_given_to_the_outer_waters": 11, "hydrogen_bonds_taken_from_them": 3, "ωB97M-V_charge_on_them_e": 0.63, "B3LYP-D4_bonds_to_the_centre_Å": {"H₂O": [2.362, 2.407, 2.408, 2.448, 2.449, 2.476]}, "ωB97M-V_chemical_potential_less_that_with_no_outer_waters_kJ_per_mol": -22.4}]}, {"species": "C₂H₃N₃", "spin": "singlet", "the_ligands'_movable_protons_are_on": {"ring N (like atom 1)": 1}, "most_positive_proton": {"on": "N", "ωB97M-V_charge_e": 0.378, "B3LYP-D4_bond_length_Å": 1.02}, "ωB97M-V_most_negative_donor's_charge_e": -0.51, "ωB97M-V_levels_eV": {"highest filled": -10.079, "lowest empty": 1.347}, "ωB97M-V_dipole_D": 4.02, "ωB97M-V_SMD_solvation_energy_kJ_per_mol": -46.5, "CCSD_T1_diagnostic": 0.0138, "B3LYP-D4_zero_point_energy_kJ_per_mol": 157.5, "symmetry_number": 1, "searched": {"relaxations by the learned potential": 132, "constitutions ranked by DFT": 2, "forms that DFT began to relax": 2}, "its_clusters_with_outer_waters": [{"hydrogen_bonds_given_to_the_outer_waters": 1, "hydrogen_bonds_taken_from_them": 3, "ωB97M-V_charge_on_them_e": -0.1, "ωB97M-V_chemical_potential_less_that_with_no_outer_waters_kJ_per_mol": 20.5}, {"hydrogen_bonds_given_to_the_outer_waters": 1, "hydrogen_bonds_taken_from_them": 3, "ωB97M-V_charge_on_them_e": -0.1, "ωB97M-V_chemical_potential_less_that_with_no_outer_waters_kJ_per_mol": 21.4}, {"hydrogen_bonds_given_to_the_outer_waters": 1, "hydrogen_bonds_taken_from_them": 2, "ωB97M-V_charge_on_them_e": -0.1, "ωB97M-V_chemical_potential_less_that_with_no_outer_waters_kJ_per_mol": 20.8}]}, {"species": "[Hg(C₂H₃N₃)(H₂O)₅]²⁺", "spin": "singlet", "coordination_number": 6, "shape": "octahedral", "opposite_each_other": ["H₂O and H₂O", "H₂O and H₂O", "H₂O and ring N (like atom 1) of C₂H₃N₃"], "bonds_to_the_centre": [{"donor": "ring N (like atom 1) of C₂H₃N₃", "B3LYP-D4_lengths_Å": [2.183], "ωB97M-V_bond_orders": [0.3]}, {"donor": "H₂O", "B3LYP-D4_lengths_Å": [2.29, 2.49, 2.529, 2.535, 2.622], "ωB97M-V_bond_orders": [0.17, 0.08, 0.07, 0.07, 0.06]}], "ωB97M-V_charges_e": {"Hg": 1.49, "C₂H₃N₃": 0.25, "H₂O, on average": 0.05}, "the_ligands'_movable_protons_are_on": {"ring N (like atom 3)": 1}, "most_positive_proton": {"on": "O", "ωB97M-V_charge_e": 0.44, "B3LYP-D4_bond_length_Å": 0.973}, "ωB97M-V_levels_eV": {"highest filled": -10.882, "lowest empty": -0.084}, "ωB97M-V_dipole_D": 8.59, "ωB97M-V_SMD_solvation_energy_kJ_per_mol": -817.4, "CCSD_T1_diagnostic": 0.0128, "B3LYP-D4_zero_point_energy_kJ_per_mol": 474.7, "symmetry_number": 4, "searched": {"relaxations by the learned potential": 176, "constitutions ranked by DFT": 26, "forms that DFT began to relax": 9}, "other_forms": [{"form": "[Hg(C₂H₃N₃)(H₂O)₄]²⁺", "spin": "singlet", "shape": "trigonal bipyramidal", "donors": {"ring N (like atom 1) of C₂H₃N₃": 1, "H₂O": 4}, "the_ligands'_movable_protons_are_on": {"ring N (like atom 3)": 1}, "free_energy_above_it_with_no_outer_waters_kJ_per_mol": {"ωB97M-V": -1.3, "PBE0-D3(BJ)": -2.8, "r²SCAN-D4": 1.8, "LC-ωPBE-D3(BJ)": -5.4}}, {"form": "[Hg(C₂H₃N₃)(H₂O)₃]²⁺", "spin": "singlet", "shape": "tetrahedral", "donors": {"ring N (like atom 3) of C₂H₃N₃": 1, "H₂O": 3}, "the_ligands'_movable_protons_are_on": {"ring N (like atom 1)": 1}, "free_energy_above_it_with_no_outer_waters_kJ_per_mol": {"ωB97M-V": -2.1, "PBE0-D3(BJ)": -4.9, "r²SCAN-D4": 4.9, "LC-ωPBE-D3(BJ)": -11.8}}], "B3LYP-D4_harmonic_wavenumbers_cm⁻¹": "9 22 24 26 35 45 55 59 61 71 79 94 112 115 120 124 160 176 197 206 236 306 324 380 390 393 397 434 447 461 533 630 637 687 703 706 883 908 979 991 1078 1120 1161 1230 1350 1440 1543 1567 1572 1572 1575 1576 1587 3288 3293 3536 3570 3728 3749 3752 3753 3806 3806 3827 3830 3830", "B3LYP-D4_atoms_Å": "Hg 0.000 0.000 0.000; C -0.072 -3.304 2.638; N 0.816 -2.569 3.363; C 0.999 -1.414 2.693; N 0.249 -1.454 1.610; N -0.428 -2.640 1.565; H -0.422 -4.294 2.923; H 1.652 -0.599 3.001; O 1.917 -0.722 -1.494; O 1.451 1.877 0.756; O -1.527 -1.911 -0.942; O -0.411 1.285 -1.850; O -2.059 1.236 0.795; H 1.260 -2.837 4.244; H 2.717 -0.802 -0.949; H 1.738 -1.626 -1.798; H 1.138 2.214 1.611; H 1.339 2.621 0.142; H -1.402 -2.462 -0.139; H -2.449 -1.611 -0.901; H -0.191 0.801 -2.665; H -1.359 1.494 -1.919; H -1.873 1.626 1.665; H -2.756 0.581 0.966", "forms_compared_with_outer_waters": {"about": "Each is from its own search, and as DFT left it. Their free energies are by ωB97M-V and the learned potential's vibrations, and are unsure by about 10 kJ/mol. ", "forms": [{"form": "[Hg(C₂H₃N₃)(H₂O)₅]²⁺", "spin": "singlet", "shape": "octahedral", "donors": {"ring N (like atom 1) of C₂H₃N₃": 1, "H₂O": 5}, "the_ligands'_movable_protons_are_on": {"ring N (like atom 3)": 1}, "free_energy_kJ_per_mol": 0}, {"form": "[Hg(C₂H₃N₃)(H₂O)₄]²⁺", "spin": "singlet", "shape": "square pyramidal", "donors": {"ring N (like atom 1) of C₂H₃N₃": 1, "H₂O": 4}, "the_ligands'_movable_protons_are_on": {"ring N (like atom 3)": 1}, "free_energy_kJ_per_mol": 6}]}, "its_clusters_with_outer_waters": [{"hydrogen_bonds_given_to_the_outer_waters": 10, "hydrogen_bonds_taken_from_them": 5, "ωB97M-V_charge_on_them_e": 0.43, "B3LYP-D4_bonds_to_the_centre_Å": {"ring N (like atom 1) of C₂H₃N₃": [2.184], "H₂O": [2.224, 2.512, 2.547, 2.574, 2.75]}, "ωB97M-V_chemical_potential_less_that_with_no_outer_waters_kJ_per_mol": -17.0}], "the_first_cluster's_B3LYP-D4_atoms_Å": "Hg 0.000 0.000 0.000; C -0.461 -3.106 2.877; N 0.895 -3.136 2.802; C 1.245 -2.177 1.923; N 0.144 -1.592 1.488; N -0.937 -2.174 2.084; H -1.055 -3.763 3.509; H 2.263 -1.937 1.614; O 2.080 -0.591 -1.346; O 1.440 1.383 1.525; O -1.302 -2.015 -1.345; O -0.400 1.343 -1.727; O -2.068 1.202 0.950; H 1.545 -3.775 3.323; H 2.754 -1.028 -0.771; H 1.763 -1.257 -1.995; H 1.206 2.337 1.463; H 2.389 1.345 1.261; H -1.314 -2.762 -0.728; H -2.239 -1.680 -1.367; H -0.102 0.965 -2.615; H -1.382 1.508 -1.789; H -1.856 1.873 1.649; H -2.622 0.495 1.356; O 0.751 4.059 1.208; H 1.383 4.716 1.535; H 0.856 4.039 0.223; O -3.814 -1.032 -1.171; H -3.689 -0.084 -1.386; H -3.814 -1.059 -0.188; O 3.259 1.863 -1.862; H 2.783 1.001 -1.828; H 2.555 2.541 -1.773; O -3.428 -1.071 1.601; H -4.050 -1.235 2.326; H -2.594 -1.565 1.825; O 0.366 0.423 -4.062; H 0.538 -0.534 -3.887; H 1.231 0.803 -4.280; O 4.076 1.334 0.666; H 3.901 1.647 -0.262; H 4.737 1.934 1.043; O -3.031 1.661 -1.483; H -3.506 2.481 -1.686; H -2.829 1.676 -0.510; O 1.079 3.625 -1.449; H 0.845 4.286 -2.118; H 0.457 2.870 -1.588; O 0.686 -2.119 -3.158; H -0.116 -2.205 -2.583; H 0.794 -2.961 -3.624; O 4.020 -1.385 0.427; H 4.212 -0.429 0.582; H 4.832 -1.753 0.048; O -1.428 3.199 2.665; H -1.072 2.894 3.513; H -0.655 3.576 2.184; O 2.555 -4.836 4.196; H 3.161 -4.379 4.801; H 3.132 -5.374 3.631"}], "run_times": ["a search by a learned potential (OrbMol-v2, with a cheap continuum), with single points by B3LYP-D4 in C-PCM water in PySCF, 3 runs (3 to 19 atoms): 18 to 191 s each on 8 vCPUs (AMD EPYC).", "relaxation of the likeliest forms by B3LYP-D4 in C-PCM water, in PySCF, 5 runs (19 to 24 atoms): 205 to 1,588 s each on 8 vCPUs (AMD EPYC, Intel Xeon).", "a search by a learned potential (OrbMol-v2, with a cheap continuum), with single points and forces by B3LYP-D4 in C-PCM water in PySCF, 2 runs (22 to 24 atoms): 355 to 708 s each on 8 vCPUs (AMD EPYC).", "relaxation of the likeliest forms by B3LYP-D4 in C-PCM water, in PySCF, 2 runs (3 to 8 atoms): 17 to 44 s each on 4 vCPUs (AMD EPYC).", "vibrations by B3LYP-D4 in C-PCM water, in PySCF, 2 runs (3 to 8 atoms): 5 to 62 s each on 4 vCPUs (AMD EPYC).", "def2-TZVPD single points in PySCF, in four functionals in SMD water, and in ωB97M-V also in C-PCM and a vacuum, 12 runs (3 to 24 atoms): 11 to 1,108 s each on 4 vCPUs (AMD EPYC, Intel Xeon).", "vibrations by B3LYP-D4 in C-PCM water, in PySCF, 7 runs (16 to 24 atoms): 173 to 741 s each on 16 vCPUs (AMD EPYC, Intel Xeon).", "a search of outer waters by a learned potential (OrbMol-v2, with a cheap continuum), 9 runs (44 to 60 atoms): 606 to 1,680 s each on 32 vCPUs (AMD EPYC, Intel Xeon).", "relaxation with outer waters by B3LYP-D4 in C-PCM water, in PySCF, 9 runs (44 to 60 atoms): 395 to 1,615 s each on 16 vCPUs (AMD EPYC, Intel Xeon).", "def2-TZVPD single points in PySCF, in three functionals in SMD water, 4 runs (57 to 60 atoms): 706 to 980 s each on 32 vCPUs (AMD EPYC).", "def2-TZVPD single points in PySCF, in three functionals in SMD water, 5 runs (44 to 55 atoms): 509 to 1,206 s each on 16 vCPUs (AMD EPYC, Intel Xeon).", "vibrations with outer waters by B3LYP-D4 in C-PCM water, in PySCF, 10 runs (44 to 60 atoms): 1,163 to 2,951 s each on 32 vCPUs (AMD EPYC, Intel Xeon).", "ωB97M-V/def2-QZVPPD single point in SMD water, in PySCF (19 atoms): 200 s on 8 vCPUs (Intel Xeon).", "ωB97M-V/def2-QZVPPD single point in SMD water, in PySCF, 2 runs (3 to 8 atoms): 8 to 31 s each on 4 vCPUs (AMD EPYC).", "ωB97M-V/def2-QZVPPD single point in SMD water, in PySCF (24 atoms): 218 s on 16 vCPUs (Intel Xeon)."]}